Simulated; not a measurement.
{"defect": "a dangling bond on N, backed by two Si", "passivant": "H", "place": "4.6 Å into the amorphous Si₃N₄ from interface 2, the N face, (000-1), of Al₀.₂₅Ga₀.₇₅N under Si₃N₄", "stack": "Si₃N₄ on the polar faces of Al₀.₂₅Ga₀.₇₅N", "series": ["one dangling bond's passivants (at H180, a dangling bond on N, backed by two Si) in a stack of Si₃N₄ on the polar faces of Al₀.₂₅Ga₀.₇₅N, by the passivant", "H on the dangling bonds in a stack of Si₃N₄ on the polar faces of Al₀.₂₅Ga₀.₇₅N", "H, at the dangling bond that H180 leaves in a stack of Si₃N₄ on the polar faces of Al₀.₂₅Ga₀.₇₅N, and in stacks of the same bonding, by the channel's share of Al"], "model": "The clean cell has 292 atoms and is 11.5 × 11.5 Å in the plane. It repeats 12 Å of Al₀.₂₅Ga₀.₇₅N and 11 Å of amorphous Si₃N₄, with no vacuum. In the plane the Al₀.₂₅Ga₀.₇₅N has r²SCAN's lattice constant of GaN (a = 3.184 Å). About a quarter of each plane's cations are Al, at random, but its band edges are an ordered alloy's. The film is one small network of about 3.0 g/cm³, which stands in for the glass. 10% of its atoms are H, which its band edges and permittivity leave out. Interface 1 has ten Ga–N and three Al–N bonds to the film. Interface 2 has seven N–Si bonds to the film, with three threefold N atoms left unbonded to it. Both faces' bonding was chosen by counting electrons, to fill every bond and to offset the crystal's polarisation. In r²SCAN the highest filled level, which lies mostly on N in the film, is 0.5 eV over the channel's valence edge. The cell has one twofold N atom, five fourfold N atoms and one fivefold Si atom. The cell has the bonds of a model of Si₃N₄ on the polar faces of GaN. That is one of 48 networks that were annealed by switching bonds under a model of springs, with 21 H atoms on chosen sorts of site. The learned potential PET-MAD relaxed the lowest, and r²SCAN chose among eight for a low energy, a clean gap, a small field in the channel and a usual density. The cell was aged until 47 anneals and pushes with PET-MAD proposed nothing that r²SCAN put 0.01 eV lower. r²SCAN then relaxed its atoms and its period. A real interface has many local structures, and this is only one.", "method": "Plane-wave PAW DFT in our DFT code, with waves that fade out about a cutoff of 510 eV and end at 561, the one k-point (¼, ¼, ¼) and 0.01 eV of Gaussian smearing. The meta-GGA r²SCAN and the screened hybrid HSE06 each relaxed all the atoms, at a fixed lattice. The learned potential PET-MAD, which knows no charge, relaxed 11 starts of the bare defect and 14 with the passivant, and proposed their forms. Rough neutral single points, and then the relaxed states' orbitals, suggested which charges could be stable with the Fermi level between about 0.4 and 5.1 eV on HSE06's scale below. No charge past ±4 was tried, nor past ±2 in a cell that differs from the clean one only by an O atom or an added H. r²SCAN relaxed the likeliest forms, and any that were built by rule, with the charge +1, 0 or −1 when bare and 0 with the passivant. In each charge that the passivated one held, it also relaxed any new form among the lowest two that another learned potential found from those forms and 32 or more distortions. A state of the lone interstitial had counted only by a dangling bond that the defect had made further out, so its charge and those beside it then had two more rounds of the search from distortions. HSE06 relaxed the lowest of them, and further starts. Each charge's lowest state was then solved again with a free spin and a search for lower electronic states. A charge counts only if it stays at the defect, and its periodic images are removed by this study's own solution of Komsa and Pasquarello's model for layered dielectrics. The single points are only of the charges that HSE06 holds. So small a cell can't show a shallow level. A layer's band edges are calculated apart, in the same functional on a k-mesh, and lined up by the potential at its inner atoms. They are the bulk material's, and lack a thin layer's confinement, though a monolayer's are those of the lone sheet. A crystal's have r²SCAN's shift from spin–orbit coupling, which nothing else has, and a glass's lie in the tails of its bands. No energy has vibrations or temperature.", "known_errors": "Against 10 measured activation energies of H₂'s reaction with dangling bonds and of the H's loss, with zero-point terms, HSE06 was 0.35 eV off on average (16% of their size). That missed our marks, but beat predicting no change between like cases. The others' mean misses were: HISS 0.36 eV (17%), r²SCAN 0.39 eV (18%). At the Si and Ge of a channel, its barriers counted from H₂ in the gas were on average 0.33 eV too low (21%), and its energies to free an H atom 0.48 eV too high (18%). Some of the measured barriers count from H₂ dissolved in the oxide, which could move that first error by 0.1 eV (6%) either way. Those are all in Si, SiGe, SiC or SiO₂, and no other material's, passivant's or step's energy was checked. r²SCAN's anharmonic X–H stretches were on average 2.6% from 12 measured ones, some of them on free surfaces. That failed our check, as it did no better between like cases than predicting no change. Against 10 measured levels of dangling bonds at Si and SiC under SiO₂, HSE06 was 0.58 eV off on average (28% of the gap). That failed our check, as it did no better between like cases than predicting no change. On Si its +1/0 levels were on average 0.31 eV too low (28%), and its 0/−1 levels 0.13 eV too high (12%). On SiC those of a C adatom over a second-layer C, which may not be the measured centre, were 2.01 eV too high (62%). On the hollow site, which was tried afterwards, its +1/0 level was 0.43 eV too low (13%), and its 0/−1 level 0.92 eV too high (28%). Against 46 measured levels of main-group defects in bulk crystals, placed in the middle of such stacks' channels, HSE06 gave a value for 43, and was 0.13 eV off on average (7% of the gap). That missed our marks, but beat predicting no change between like cases. Against 24 measured levels of transition metals placed likewise, HSE06 was 0.18 eV off on average (13% of the gap). That passed our check. Against 9 measured levels in insulators, which are less surely assigned, HSE06 gave a value for 7, and was 0.54 eV off on average (8% of the insulator's calculated gap), mostly too low. That missed our marks, but beat predicting no change between like cases. Against 36 measured valence offsets at insulators, HSE06 was 0.73 eV off on average (36% of their size), mostly too low. That missed our marks, but beat predicting no change between like cases. HSE06's isotropic hyperfine couplings were a median of 22% from 9 measured ones. That missed our marks, but beat predicting no change between like cases. This stack's HSE06 barrier for holes from Al₀.₂₅Ga₀.₇₅N into amorphous Si₃N₄, at its (0001) face, is 0.83 eV (19% of the latter layer's calculated gap) under one laboratory's measurement. This stack's HSE06 barrier for electrons from Al₀.₂₅Ga₀.₇₅N into amorphous Si₃N₄, at its (0001) face, is 0.70 eV (94%) over one laboratory's measurement. At the nitride's K centre (a dangling bond on Si with three N behind it), HSE06 had the neutral's spin on that Si, as measured, at 6 of 6 sites, and the measured negative U at 2 of 6 sites (with no value at 1). The mean of its two levels was 1.22 eV too low (27% of the gap). This is no independent check. A 4×4 k-mesh moved r²SCAN's formation energies of seven defects by up to 0.03 eV (about 1%) in a stack on Si that is 12 Å wide, and a Si vacancy's by 0.18 eV (about 5%) in one of 11 Å. The search for forms had one round unless the method says two, and it can miss a lower one, above all in a glass. After one round, a harder search put some charge over 0.1 eV lower in r²SCAN in 18 of 70 random defects, by 0.55 eV on average (19% of those formation energies) and up to 1.3. After two, a third round did so in 8 of 50 others, by 0.47 eV on average (23% of those formation energies) and up to 1.0. A state with fewer than two unpaired electrons had our DFT code's light search for lower electronic states, and its standard one lowered none of 180 such states. In 139 defects, VASP's r²SCAN levels on the same structures differed by 0.02 eV on average (0.8% of the first layer's HSE06 gap). In 73 cases drawn at random, a wider search from another seed found a passivated form over 0.1 eV lower in r²SCAN for 21, by up to 3.44 eV (74% of its binding energy). In 69 cases, VASP's r²SCAN binding energy on the same structures differed by 0.03 eV on average (0.5%).", "notes": ["The passivated site is the clean stack's own, which was built round this H.", "In each charge the search preferred forms in which the passivant stays as a cap on that atom. One with other bonds can be lower.", "The lone interstitial: In HSE06's charge +1 it brings the new bond N245–H293. In HSE06's charge −1 it brings the new bonds H164–N175 and Si224–H293. In HSE06's charge 0 the defect's rebonding has left Si196 short of a bond, about 7 Å away and 0.7 Å into the amorphous Si₃N₄ from interface 2, the N face, (000-1), of Al₀.₂₅Ga₀.₇₅N under Si₃N₄. In HSE06's charge 0 the defect's rebonding has left Si224 short of a bond, about 4 Å away and 2.4 Å into the amorphous Si₃N₄ from interface 2, the N face, (000-1), of Al₀.₂₅Ga₀.₇₅N under Si₃N₄. In charge 0 an unpaired electron is centred there. A carrier on such an atom counts as staying at the defect, but the place given and the model of the images don't follow it there. In HSE06's charge −1 one of the stack's own H atoms has left its bond (N6–H164), which makes another defect. Its energy and levels include that reaction.", "Where a charge has rebonded, that goes into its binding and reaction energies too.", "In HSE06 the valence band of amorphous Si₃N₄ reaches into the gap of Al₀.₂₅Ga₀.₇₅N, to 0.67 eV, so a level or a Fermi level under that lies in that band.", "Bare: In HSE06's charge +1 every held start rebonded, so that the defect left the site at which it was made, or spread into the glass. A level to a charge that stayed includes that rearrangement, which needn't be undone when the carrier returns.", "Bare: A level within about 1 eV of an edge of amorphous Si₃N₄ may be that of a carrier which the glass traps by itself, beside the defect.", "With the passivant: No other charge was run, as no form had an orbital at the defect that could take one in that range. This cell can't show a shallow level.", "The interstitial H that some binding energies count from isn't at the named place in every charge. In HSE06 its charge −1 lies 3.3 Å into the amorphous Si₃N₄."], "conventions": "Edges, levels and orbitals count from each functional's own valence edge of Al₀.₂₅Ga₀.₇₅N, where that layer comes nearest to the bare defect, though a lone interstitial inside that layer counts from the edge at its own place. A built-in field makes that edge vary with depth, which moves any energy that changes the charge. A binding energy is what it takes to remove the passivant, and a reaction energy is negative where passivation gives energy off. An energy at an edge or at mid-gap has the Fermi level there in Al₀.₂₅Ga₀.₇₅N, and each defect in its lowest held charge. Atoms keep their numbers in the clean stack, added ones follow those, and z runs across the layers. Each near atom is at its periodic image nearest the defect, so a bond may cross the cell's edge. An IAO charge is an atom's charge in our DFT code's intrinsic atomic orbitals.", "band_edges_eV": {"HSE06": {"Al₀.₂₅Ga₀.₇₅N": {"valence": 0.0, "conduction": 3.72}, "amorphous Si₃N₄": {"valence": 0.67, "conduction": 5.12}}, "HISS": {"Al₀.₂₅Ga₀.₇₅N": {"valence": 0.0, "conduction": 4.6}, "amorphous Si₃N₄": {"valence": 0.62, "conduction": 5.89}}, "TASK": {"Al₀.₂₅Ga₀.₇₅N": {"valence": 0.0, "conduction": 3.68}, "amorphous Si₃N₄": {"valence": 0.77, "conduction": 5.28}}, "r²SCAN": {"Al₀.₂₅Ga₀.₇₅N": {"valence": 0.0, "conduction": 2.9}, "amorphous Si₃N₄": {"valence": 0.74, "conduction": 4.29}}, "G₀W₀ from HSE06, in the bulk crystal, on HSE06's scale, with no like correction to the defect's levels": {"known_error": "G₀W₀'s edges aren't shown to be better than the hybrids'. It has no vertex terms or vibrations, its gap of Si is 1.41 eV, or 26% over the 1.12 measured at room temperature, and a start from r²SCAN made seven crystals' gaps 6 to 15% narrower.", "Al₀.₂₅Ga₀.₇₅N": {"valence": -0.83, "conduction": 3.66}}}, "binding_energy_eV": {"against a free H atom": {"with both in charge 0": {"HSE06": 4.74, "HISS": 4.8, "r²SCAN": 4.65}, "at the valence edge": {"HSE06": 3.64, "HISS": 3.37, "r²SCAN": 4.65}, "at mid-gap": {"HSE06": 4.47, "HISS": 4.53, "r²SCAN": 4.27}, "at the conduction edge": {"HSE06": 2.61, "HISS": 2.22, "r²SCAN": 2.82}}, "against interstitial H, as found at one place 5.7 Å into the amorphous Si₃N₄": {"at the valence edge, where HSE06 gives that the charge +1": {"HSE06": -0.95}, "at mid-gap, where HSE06 gives that the charge +1": {"HSE06": 1.75, "r²SCAN": 1.63}, "at the conduction edge, where HSE06 gives that the charge −1": {"HSE06": -0.38, "r²SCAN": 0.01}}}, "reaction_energy_at_mid-gap_eV": {"exchanging atoms with H₂ molecules": {"HSE06": -2.21, "HISS": -2.26, "r²SCAN": -1.93}}, "effect on the gap of Al₀.₂₅Ga₀.₇₅N": {"bare, it has a deep level in the gap, with a charge that has rebonded; with the passivant, it is neutral across the gap": ["HSE06", "HISS"], "bare, it has a deep level in the gap; with the passivant, it is neutral across the gap": ["r²SCAN"]}, "lowest_held_charges_as_the_Fermi_level_rises_through_that_gap": {"bare": {"HSE06": ["+1", "0", "−1"], "HISS": ["+1", "0", "−1"], "TASK": ["+1", "0", "−1"]}, "passivated": {"HSE06": ["0"], "HISS": ["0"], "r²SCAN": ["0"]}}, "charge_transition_levels_eV": {"bare": {"+1/0": {"HSE06": 1.1, "HISS": 1.43, "TASK": 0.35}, "0/−1": {"HSE06": 1.59, "HISS": 2.03, "TASK": 1.09, "r²SCAN": 1.07}}, "passivated": "No deep level was found."}, "agreement_of_the_functionals": {"spread_of_the_binding_energy_at_mid-gap": "0.26 eV, or 6% of HSE06's binding energy", "all_give_the_reaction_with_the_elements_one_sign": true, "all_give_one_effect_on_the_gap": false}, "bare_at_mid-gap_in_HSE06": [{"charge": "−1", "net_spin_moment_mu_B": 0, "atoms": [{"atom": "N179", "bonds_angstrom": {"Si226": 1.615, "Si210": 1.625}, "bond_angles_degrees": [146.7], "iao_charge": -1.17, "iao_charge_in_the_clean_stack": -1.02}], "largest_move_of_a_host_atom_angstrom": {"within 5 Å": 0.09, "beyond": 0.04}, "localised_orbitals": [{"eV": 1.03, "spin": "both", "filling": 1.0, "share_on_the_near_atoms": 0.67, "largest_shares": {"N179": 0.33, "N279": 0.11, "N245": 0.06}}, {"eV": 1.12, "spin": "both", "filling": 1.0, "share_on_the_near_atoms": 0.84, "largest_shares": {"N251": 0.09}}], "included_correction_for_periodic_images_eV": 0.14}], "passivated_in_HSE06": [{"charge": "0", "net_spin_moment_mu_B": 0, "atoms": [{"atom": "N179", "bonds_angstrom": {"H180": 1.015, "Si226": 1.71, "Si210": 1.732}, "bond_angles_degrees": [104.9, 113.1, 140.8], "iao_charge": -1.02, "iao_charge_in_the_clean_stack": -1.02}, {"atom": "H180", "bonds_angstrom": {"N179": 1.015}, "iao_charge": 0.32, "iao_charge_in_the_clean_stack": 0.32}], "distances_across_the_defect_angstrom": {"N179–H180": 1.02}, "largest_move_of_a_host_atom_angstrom": {"within 5 Å": 0.0, "beyond": 0.0}, "included_correction_for_periodic_images_eV": 0.0, "near_atoms_angstrom": {"N179": [0.45, 0.03, 0.22], "H180": [-0.45, -0.03, -0.22], "Si210": [0.86, 1.71, 0.15], "Si226": [1.17, -1.49, 0.52], "N257": [-0.84, 2.25, 0.45], "N277": [2.14, -1.86, -0.89], "N282": [0.22, -2.97, 0.6], "N264": [1.87, 2.04, -1.29], "N251": [1.79, -1.24, 2.24], "N280": [0.91, -0.34, -2.99], "N235": [-2.8, 0.31, 1.47], "Si189": [-2.09, 1.88, 1.54], "N270": [-2.36, -2.05, -0.72], "Si199": [1.42, 1.28, -2.73], "H178": [-2.79, -0.12, -1.83], "Si223": [-3.3, -0.89, 0.26], "N279": [1.73, 2.8, 1.18], "N177": [-3.51, 0.18, -1.17], "N258": [3.58, 0.85, 1.07]}}], "hydrogen's_vibrations_in_r²SCAN": {"charge": "0", "stretches_with_only_that_bond's_atoms_moving_per_cm": [{"bond": "N179–H180", "length_angstrom": 1.017, "with_H": {"harmonic": 3476, "anharmonic_fundamental": 3328}, "with_D": {"harmonic": 2540, "anharmonic_fundamental": 2460}}], "harmonic_modes_of_its_H_with_all_other_atoms_held_per_cm": [323, 1154, 3367], "their_zero_point_energy_eV": {"H": 0.3, "D": 0.212}}, "run_times": ["r²SCAN relaxation in our DFT code, 33 runs (291 to 293 atoms): 58 to 576 s each on 16 vCPUs (AMD EPYC, AMD EPYC 9755, Intel Xeon, Intel Xeon 6975P-C).", "search of the defect's forms with the learned potential PET-MAD, 4 runs (291 to 293 atoms): 290 to 636 s each on 16 vCPUs (AMD EPYC).", "r²SCAN single point with a search for lower states in our DFT code, 7 runs (291 to 293 atoms): 133 to 356 s each on 16 vCPUs (AMD EPYC, Intel Xeon, Intel Xeon 6975P-C).", "r²SCAN rough single points on the proposed forms in our DFT code, 6 runs (291 to 293 atoms): 94 to 374 s each on 16 vCPUs (AMD EPYC, Intel Xeon).", "HSE06 relaxation in our DFT code, 6 runs (291 to 293 atoms): 342 to 1,633 s each on 16 vCPUs (AMD EPYC, AMD EPYC 9755, Intel Xeon 6975P-C).", "HSE06 single point with a search for lower states in our DFT code (292 atoms): 37 s on one H200.", "HSE06 relaxation in our DFT code, 2 runs (291 to 293 atoms): 917 to 1,182 s each on 32 vCPUs (Intel Xeon).", "HSE06 single point with a search for lower states in our DFT code, 7 runs (291 to 293 atoms): 617 to 1,707 s each on 32 vCPUs (AMD EPYC, AMD EPYC 9755, Intel Xeon).", "HISS single point with a search for lower states in our DFT code, 4 runs (291 to 292 atoms): 734 to 972 s each on 32 vCPUs (AMD EPYC).", "HISS single point with a search for lower states in our DFT code (292 atoms): 59 s on one H200.", "TASK single point with a search for lower states in our DFT code, 4 runs (291 to 292 atoms): 134 to 272 s each on 16 vCPUs (AMD EPYC).", "relaxations with a learned potential, and not DFT, 11 runs (292 to 293 atoms): 7 to 20 s each on one shared H100.", "r²SCAN displacements of hydrogen in our DFT code (292 atoms): 1,136 s on 16 vCPUs (Intel Xeon).", "r²SCAN relaxation in our DFT code, 10 runs (292 to 293 atoms): 12 to 26 s each on one H100.", "r²SCAN single point with a search for lower states in our DFT code, 3 runs (293 atoms): 14 to 20 s each on one H100.", "HSE06 relaxation in our DFT code, 3 runs (293 atoms): 18 to 31 s each on one H100.", "HSE06 single point with a search for lower states in our DFT code (293 atoms): 40 s on one H100."]}